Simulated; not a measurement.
{"formula": "NaMg2(SeO3)2(OH)", "space_group": "Pnma", "property": "effective masses", "method": {"name": "r²SCAN without spin–orbit coupling or phonons, as the bare bands' conductivity masses, averaged over each edge's carriers at 300 K", "program": "The DFT code and BoltzTraP2 26.3.1", "known_error": "We have no test on bands as narrow as its holes', whose masses depend strongly on the functional, and whose real carriers often hop as small polarons, while in our tests the electrons' masses of 12 semiconductors were 8% off HSE06's."}, "notes": ["A carrier's mass is the harmonic mean over directions.", "The distance to the next band is the least at one k-point, among the states within 0.1 eV of the edge.", "The remaining notes are on the crystal's structure and ground state.", "The gap in r²SCAN is typically 20 to 30% too narrow, by our tests."], "values": {"electron_mass_mₑ": 2.0, "electron_masses_by_direction_mₑ": {"along a": 1.3, "along b": 2.2, "along c": 4.0}, "electron_density_of_states_mass_mₑ": 2.5, "effective_density_of_conduction_states_at_300_K_per_cm3": 1e+20, "conduction_bottom_at": "Γ", "distance_to_the_next_conduction_band_eV": 0.08, "hole_mass_mₑ": 9.5, "hole_masses_by_direction_mₑ": {"along a": 5.3, "along c": 13, "along b": 20}, "hole_density_of_states_mass_mₑ": 12, "effective_density_of_valence_states_at_300_K_per_cm3": 1e+21, "valence_top_at": "Γ", "distance_to_the_next_valence_band_eV": 0.0}, "structure": {"cell": {"a": 13.232, "b": 6.049, "c": 8.265}, "sites": [["Na", "4c", 0.2502, 0.25, 0.3737], ["Mg", "4a", 0, 0, 0], ["Mg", "4c", 0.1131, 0.25, 0.7162], ["H", "4c", 0.1599, 0.25, 0.0328], ["Se", "4c", 0.3287, 0.25, 0.7269], ["Se", "4c", 0.4724, 0.25, 0.1199], ["O", "4c", 0.0871, 0.25, 0.47], ["O", "4c", 0.1001, 0.25, 0.9665], ["O", "4c", 0.3927, 0.25, 0.5446], ["O", "8d", 0.0182, 0.5303, 0.7494], ["O", "8d", 0.244, 0.0422, 0.697]], "relaxed_in": "r²SCAN", "starting_structure": "a calculated one from the Materials Project"}, "ground_state": {"method": "r²SCAN", "program": "dft", "energy_above_hull_meV_per_atom": 0, "magnetic_order": "none"}, "run_times": {"this_property": ["r²SCAN single point with band energies, 7 runs (52 atoms, 18 k-points): from 11 s (bands at 2 k-points) to 2.4 min (bands at 320 k-points) on 16 vCPUs (AMD EPYC), summing to 9.1 min.", "BoltzTraP2, band interpolation and Boltzmann transport (52 atoms, 14 bands, 445 irreducible k-points): 11 s on 4 vCPUs (AMD EPYC).", "Together these used 2.4 vCPU-hours."]}}